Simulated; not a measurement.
{"property": "binding energies and charge levels of a defect pair", "host": "β-Ga₂O₃", "formula": "Ga2O3", "space_group": "C2/m", "defect": "Ca on a site of Ga next to F on a site of O", "symbol": "Ca_Ga–F_O", "method": "The defects' values and the gaps are calculated by DFT, and not measured. The main ones are the hybrid HSE06's, with PBE0's and r²SCAN's beside them where those were obtained. The program is the DFT code, a plane-wave PAW code, at 420 eV, with one mean-value k-point in each supercell. In every functional the cell is held at r²SCAN's lattice, and the host's sites and the distances between them are r²SCAN's. At each charge r²SCAN relaxed many starts in the small cell (sites, bonds made or broken, spins and random moves), and the best of those in the main cell. HSE06 then relaxed the best few at the charges that might be stable, with further starts where a carrier might settle on one atom. PBE0, whose gap is wider, relaxed HSE06's lowest states again. Charged cells have Kumagai and Oba's correction (Phys. Rev. B 89, 195205), by our own code, with the static permittivity. Band edges are the perfect crystal's in the same functional, a hybrid's from a coarse mesh plus r²SCAN's change to a fine one, and they aren't shifted to the measured gap. As a check of the size, r²SCAN's lowest structures were relaxed again in the large cell. There is no spin–orbit coupling, dispersion term or vibrational energy. Each run's spin is collinear and fixed. Open shells with no net spin were tried only on dangling bonds in a covalent crystal, or where some moments had turned over by themselves. Holes on separate anions were mostly tried only with parallel spins, so their net spin is undecided.", "known_error": "Against 60 measured levels of pairs, most of them in Si and none a deep one in an oxide, this method's HSE06 missed by 0.09 eV on average and by at most 0.42, so close levels or spins may be in the wrong order, and 14 of the 60 came out metastable or at or beyond a band's edge. Against 18 measured binding energies HSE06 missed by 0.21 eV on average and by at most 0.74, nearly always binding too strongly. Other functionals' values weren't checked against measurements. Levels in wide-gap oxides and nitrides are probably less sure, since they move with the share of exact exchange. The large cell moved about 95% of r²SCAN's levels and bindings by 0.09 eV or less, though it tends to move a layered host's further. Searching 61 defects again, with three times the random moves, found a lower state in HSE06 for 5 of them, by 0.2 to 0.5 eV, and at 7 of 183 stable charges.", "definitions": "The two parts are nearest neighbours of their kinds of site, and an interstitial lies beside its partner or on an atom beside it. A binding energy is the separate parts' energy less the pair's, so it's positive where they attract. At a fixed charge the parts share it in the cheapest way that their counted states allow, which may leave a hole (h⁺) or an electron (e⁻) to the crystal. At a given Fermi level each has its own stable charge, and electrons come and go at that level. A neutral defect is the lowest of its neutral state and its charged ones with their carriers given to the crystal, at the band's edge or self-trapped. Each charge has the lowest sites, shape and spin that were found for it, so a level may join states on unlike sites. Levels are thermodynamic. Stable charges, structures and unlabelled values are HSE06's. A level at or just beyond an edge is of a localised state, and may lie inside the real gap, above all where HSE06's is too narrow. Another functional's values are for the same charges, from its own valence band, and may lie outside its own gap. They're left out where no such state was obtained in it, or its lowest isn't counted. A state isn't counted if a carrier has over 30% of its weight spread on the far half of the atoms, so shallow, hydrogen-like levels are missing, and such a donor or acceptor shows as charged across the gap. Nor is one in which the host breaks down at an extreme charge, by joining its anions with more holes than the parts bring or by further atoms leaving their sites, though most that have a milder charge's shape do count, as do most pairs with v_O at +2. Such states weren't searched in full. A state's energy is its cell's less the perfect cell's, with its electrons exchanged at the valence band's top and no reservoir for its atoms. Its nearest atoms are in Å from its middle. An atom's moment is the spin in its share of the cell, which can be a neighbour's dangling bond's. A small v is a vacancy.", "band_gap_eV": {"HSE06": 4.18, "PBE0": 4.9, "r2SCAN": 3.03}, "binding_energies": {"at_fixed_charge": [{"reaction": "Ca_Ga(0) + F_O(+1) → Ca_Ga–F_O(+1)", "binding_eV": {"HSE06": 0.53, "PBE0": 0.53, "r2SCAN": 0.55, "r2SCAN_in_the_large_cell": 0.58}}, {"reaction": "Ca_Ga(-1) + F_O(+1) → Ca_Ga–F_O(0)", "binding_eV": {"HSE06": 0.85, "PBE0": 0.85, "r2SCAN": 0.84, "r2SCAN_in_the_large_cell": 0.85}}], "by_fermi_level_in_HSE06": [{"fermi_level": "the host's own trapped hole's", "reaction": "Ca_Ga(+1) + F_O(+1) + e⁻ → Ca_Ga–F_O(+1)", "binding_eV": {"HSE06": 0.33}}, {"fermi_level": "mid-gap", "reaction": "Ca_Ga(-1) + F_O(+1) → Ca_Ga–F_O(0)", "binding_eV": {"HSE06": 0.85}}, {"fermi_level": "the conduction band's bottom", "reaction": "Ca_Ga(-1) + F_O(+1) → Ca_Ga–F_O(0)", "binding_eV": {"HSE06": 0.85}}], "between_neutral_defects_in_HSE06": {"binding_eV": {"HSE06": 4.27}, "with_their_carriers_in_the_crystal": ["F_O(+1)"]}, "further_apart_in_r2SCAN": {"charge": 0, "about": "Some pairings beyond nearest neighbours, on the nearest pair's kinds of site, each relaxed once at its spin, with no search. A negative energy means that it's bound more strongly.", "pairings": [{"sites_apart_Å": 3.53, "energy_above_the_nearest_pair_eV": {"r2SCAN": 0.45}}, {"sites_apart_Å": 3.65, "energy_above_the_nearest_pair_eV": {"r2SCAN": 0.56}}, {"sites_apart_Å": 4.4, "energy_above_the_nearest_pair_eV": {"r2SCAN": 0.55}}]}}, "stable_charges_in_HSE06": [1, 0], "charge_transition_levels": [{"transition": "(+1/0)", "above_valence_band_eV": {"HSE06": 0.45, "PBE0": 0.84, "r2SCAN": -0.1, "r2SCAN_in_the_large_cell": -0.05}, "below_conduction_band_in_HSE06_eV": 3.73}], "parts_alone": {"Ca_Ga": {"stable_charges_in_HSE06": [1, 0, -1], "charge_transition_levels": [{"transition": "(+1/0)", "above_valence_band_eV": {"HSE06": 0.45, "PBE0": 0.83, "r2SCAN": -0.67, "r2SCAN_in_the_large_cell": -0.66}, "below_conduction_band_in_HSE06_eV": 3.74}, {"transition": "(0/-1)", "above_valence_band_eV": {"HSE06": 0.77, "PBE0": 1.15, "r2SCAN": 0.2, "r2SCAN_in_the_large_cell": 0.21}, "below_conduction_band_in_HSE06_eV": 3.42}]}, "F_O": {"stable_charges_in_HSE06": [1], "charge_transition_levels": []}}, "states": [{"method": "HSE06", "charge": 1, "stable_for_fermi_levels_eV": [0.0, 0.45], "net_spin_μB": 1, "structure": "One F lies 0.34 Å from a 3-fold site of O, with 2 Ga at 1.90 to 2.18 Å and 1 Ca at 2.24 Å. One Ca lies on a 6-fold site of Ga, with 5 O at 2.13 to 2.31 Å and 1 F at 2.24 Å. Those two atoms are 2.24 Å apart. Its largest moments, in μB, are 0.85 on O.", "energy_eV": {"HSE06": 1722.297}, "of_which_Kumagai_Oba_correction_eV": 0.171, "nearest_atoms": ["F 0.23 -0.87 -0.68", "Ca -0.23 0.87 0.68", "Ga -0.38 -0.68 -2.46", "O -2.32 0.88 0.29", "Ga -0.25 -2.32 0.88", "O 1.85 0.88 1.47", "O -0.34 -0.83 2.17", "O -0.34 2.58 2.16", "O 0.19 2.70 -0.66"]}, {"method": "HSE06", "charge": 0, "stable_for_fermi_levels_eV": [0.45, 4.18], "net_spin_μB": 0, "structure": "One F lies 0.34 Å from a 3-fold site of O, with 2 Ga at 1.90 to 2.17 Å and 1 Ca at 2.25 Å. One Ca lies on a 6-fold site of Ga, with 5 O at 2.14 to 2.31 Å and 1 F at 2.25 Å. Those two atoms are 2.25 Å apart.", "energy_eV": {"HSE06": 1722.75}, "of_which_Kumagai_Oba_correction_eV": 0, "nearest_atoms": ["F 0.22 -0.89 -0.65", "Ca -0.22 0.89 0.65", "Ga -0.40 -0.67 -2.44", "O -2.34 0.87 0.34", "Ga -0.25 -2.32 0.90", "O 0.28 2.65 -0.54", "O 1.85 0.84 1.52", "O -0.33 2.55 2.21", "O -0.34 -0.83 2.18"]}], "search": {"charges_tried": [-2, -1, 0, 1, 2], "r2SCAN_relaxations_in_the_small_cell": 329, "r2SCAN_relaxations_in_the_main_cell": 13, "HSE06_relaxations": 10}, "host_crystal": {"lattice": "relaxed in r²SCAN", "primitive_cell_Å": ["0.0000 3.0389 0.0000", "-1.3883 0.0000 5.6397", "6.1273 -1.5195 0.0024"], "atoms_Å": ["Ga 0.7000 0.0000 1.6630", "Ga 4.0390 1.5195 3.9792", "Ga 3.9246 0.0000 1.0480", "Ga 0.8144 1.5195 4.5941", "O 1.1667 0.0000 3.4363", "O 3.5723 1.5195 2.2059", "O 2.0360 0.0000 0.3591", "O 2.7030 1.5195 5.2830", "O 5.0319 0.0000 4.2674", "O -0.2929 1.5195 1.3748"], "static_permittivity_in_r2SCAN_xx_yy_zz": [10.2, 10.4, 12.2], "supercells": {"small": {"atoms": 80, "nearest_image_Å": 9.5}, "main": {"atoms": 170, "nearest_image_Å": 12.6, "matrix": [[-2, -2, -1], [-4, 1, 0], [1, -1, -2]], "k_point": [0.23, -0.188, -0.083]}, "large": {"atoms": 340, "nearest_image_Å": 16.3}}}, "notes_on_the_results": {"notes_with_values_in_HSE06_unless_they_name_another_method": ["In HSE06 the host traps a hole by itself, 0.24 eV from the band's edge, so a further one that a defect holds no more than 0.05 eV deeper isn't counted."]}, "run_times": ["search of many r²SCAN relaxations, four at a time, in the small cell, 8 runs (80 atoms): 722 to 2,870 s each on 16 vCPUs (AMD EPYC, Intel Xeon).", "r²SCAN relaxation, in the main cell, 17 runs: 52 to 279 s each on 8 vCPUs (AMD EPYC, Intel Xeon).", "HSE06 band edges, in the primitive cell (10 atoms): 16 s on 32 vCPUs (AMD EPYC).", "r²SCAN band edges, in the primitive cell, 2 runs (10 atoms): 4 to 44 s each on 32 vCPUs (AMD EPYC).", "HSE06 relaxation, in the main cell, 11 runs: 7 to 25 s each on one H100.", "r²SCAN relaxation, in the large cell: 58 s on 32 vCPUs (AMD EPYC).", "r²SCAN relaxation, in the large cell, 2 runs: 7 to 11 s each on one H100.", "PBE0 relaxation, in the main cell, 4 runs: 6 to 12 s each on one H100.", "PBE0 band edges, in the primitive cell (10 atoms): 13 s on 32 vCPUs (AMD EPYC)."]}